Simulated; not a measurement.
{"title": "On ScF₃(100) at its sixfold site, one Sc atom takes 1 Me₂amd in exchange for the surface's halide", "sort": "ligand exchange", "process": "A model of a step in thermal atomic layer etching. Materials and reagents are varied systematically, so this pair needn't be a known or workable etch.", "surface": "ScF₃(100) at its sixfold site. The reacting atom is one of the top Sc atoms, chosen for its bonds to F. It starts with 6 F as neighbours, of which 1 F is terminal.", "notation": "Each energy is that of its equation's right side less the left, so it's negative where energy is released. What isn't in square brackets is a gas. Me₂amd is N,N'-dimethylacetamidinate.", "series": [{"series": "On fluorides and fluorinated surfaces, a metal atom takes 1 Me₂amd in exchange for the surface's halide", "what_changes": "the surface", "here": "ScF₃(100) at its sixfold site"}, {"series": "On ScF₃(100) at its sixfold site, one Sc atom takes 1 of an anionic ligand in exchange for the surface's halide", "what_changes": "the ligand", "here": "Me₂amd"}, {"series": "On ScF₃(100) at its sixfold site, one Sc atom takes one Me₂amd after another", "what_changes": "their number", "here": 1}], "method": {"slab": "The slab was cut from the crystal, at r²SCAN+rVV10's lattice, as a stoichiometric and nonpolar one whose ending the learned potential PET-MAD chose. Both its sides were relaxed in r²SCAN+rVV10 before its lowest atoms were held. For this record DFT relaxed all but the 35 held atoms of the slab's 120 (Sc₃₀F₉₀), in a periodic cell of 12.72 by 12.72 Å at 90° (1.62 nm²) that is 32.5 Å high.", "dft": "Plane-wave PAW DFT in our DFT code, with a cutoff of 570 eV (around which the plane waves fade out), the Γ point alone, Gaussian smearing of 0.02 eV and a dipole correction. Each gas is one molecule in a box, at the same cutoff. Structures were converged on r²SCAN+rVV10's own forces, to 0.03 eV/Å unless a doubt says otherwise, by our optimiser, in which a learned potential only chooses the next point. Each energy is then a single point with a search for lower electronic states, magnetic ones included. The values in HSE06-D3(BJ), rev-vdW-DF2, RPBE and ωB97M-V are such single points on r²SCAN+rVV10's structures, and not those methods' own minima or saddles. RPBE has no dispersion term, so can put a state that dispersion binds, as it does a large adsorbed molecule, far too high.", "search": "Each changed surface was searched with the potential PET-MAD-S 1.6, learned from r²SCAN without spin, with D3(BJ) added, in 144 to 672 relaxations from random starts, short hot dynamics, ligands placed anew and hops of anions. Only forms in which every ligand is whole and bonded to the reacting atom, and no other metal atom has moved by over 1.6 Å, were counted. Those counts include a deeper search, from new starts and with more moves of anions, for the surface without its Sc atom and 3 F. The vacancy was also searched without the limit on moves, which gained 0.1 eV at most. Molecules' shapes and spins were searched with the learned potential OrbMol-v2. DFT relaxed the lowest one or few of each, and its own lowest is given. A lower form may exist.", "crystal": "The bulk crystal is ScF₃ in the space group Pm-3m, relaxed in r²SCAN+rVV10, with a 5×5×5 mesh of k-points."}, "known_errors": ["This sort missed our check against the temperatures at which chlorosilanes and TiCl₄ begin to etch fluoride powders, which tests only an order. Over 17 cases, the energy of an atom's whole removal from one flat face in r²SCAN+rVV10 put 28 of 38 like pairs (74%) in the measured order, where the mark was 75% and chance gives 50%. Those cases rest on seven slabs, and no other ligand or sort of surface was tested.", "A search with twice the effort and another seed led DFT to a form of one of the changed surfaces over 0.1 eV lower in 11 of 46 repeated cases (by up to 1.33 eV). Those repeats were made without any deeper search. On halides, slabs with 1.5 to 2.1 times the atoms changed 12 cases' energies by 0.076 eV on average (2.1% of their mean size), and by at most 0.22. VASP, on the same structures and where it found the same total moments, changed 26 cases' energies by 0.035 eV on average (1.3% of their mean size), and by at most 0.18. A finer k-mesh changed 24 cases' energies by 0.007 eV on average (0.2% of their mean size), and by at most 0.08.", "With two or more ligands on the atom, one search alone can miss a far lower form. ", "Molecules and crystals passed our check of the changes between like cases, against measured or tabulated enthalpies, which include the vibrations that these energies lack. r²SCAN+rVV10's mean errors, with their shares of the enthalpies' mean size, were 0.17 eV (5%) for 19 sublimations of halides, 0.10 eV (9%) for 13 gaseous dimers and adducts, 0.31 eV (33%) for 9 gas reactions that each exchange two to four F for Cl (half of it from InF₃ alone) and 0.33 eV (35%) for 4 reactions that form gaseous acetylacetonates. In the first two groups its values mostly lie above the enthalpies. On r²SCAN+rVV10's structures the four shares were 4, 8, 50 and 52% in HSE06-D3(BJ); 11, 10, 39 and 46% in rev-vdW-DF2; 43, 42, 41 and 53% in RPBE; 4, 5, 35 and 24% in ωB97M-V.", "Energies are electronic ones, extrapolated to no smearing, with no zero-point, thermal or entropy terms and no spin–orbit coupling. They hold for this slab and coverage, and the slab's size wasn't varied for this case.", "These are differences between minima. No barrier was calculated, nor any decomposition of the ligands, and each gas is the one written molecule, though some would condense or form larger ones."], "doubts": ["Some of these results are doubtful; see the notes after them."], "values": [{"quantity": "energy to take up the last ligand from its acid", "definition": "[the starting surface] + H(Me₂amd) → [the surface with 1 Me₂amd on its Sc atom and 1 F fewer] + HF", "eV": {"r²SCAN+rVV10": -0.22, "HSE06-D3(BJ)": -0.24, "rev-vdW-DF2": -0.08, "RPBE": 0.68, "ωB97M-V": -0.25}, "agreement": "The 4 methods with dispersion agree on the sign, and span 0.17 eV, or 77% of r²SCAN+rVV10's value. RPBE, without dispersion, has the opposite sign to r²SCAN+rVV10."}, {"quantity": "energy for the atom to leave with its ligands", "definition": "[the surface with 1 Me₂amd on its Sc atom and 1 F fewer] → [the surface without its Sc atom and 3 F] + ScF₂(Me₂amd)", "eV": {"r²SCAN+rVV10": 4.69, "HSE06-D3(BJ)": 5.15, "rev-vdW-DF2": 4.36, "RPBE": 3.61, "ωB97M-V": 4.73}, "agreement": "The 4 methods with dispersion agree on the sign, and span 0.79 eV, or 17% of r²SCAN+rVV10's value. RPBE, without dispersion, has the same sign as r²SCAN+rVV10."}, {"quantity": "energy for the atom to leave as its plain halide", "definition": "[the starting surface] → [the surface without its Sc atom and 3 F] + ScF₃", "eV": {"r²SCAN+rVV10": 4.58, "HSE06-D3(BJ)": 5.08, "rev-vdW-DF2": 4.35, "RPBE": 4.2, "ωB97M-V": 4.59}, "agreement": "The 4 methods with dispersion agree on the sign, and span 0.73 eV, or 16% of r²SCAN+rVV10's value. RPBE, without dispersion, has the same sign as r²SCAN+rVV10."}, {"quantity": "energy of the whole removal from this site", "definition": "[the starting surface] + H(Me₂amd) → [the surface without its Sc atom and 3 F] + ScF₂(Me₂amd) + HF", "eV": {"r²SCAN+rVV10": 4.47, "HSE06-D3(BJ)": 4.91, "rev-vdW-DF2": 4.28, "RPBE": 4.29, "ωB97M-V": 4.48}, "agreement": "The 4 methods with dispersion agree on the sign, and span 0.63 eV, or 14% of r²SCAN+rVV10's value. RPBE, without dispersion, has the same sign as r²SCAN+rVV10."}, {"quantity": "energy of the whole removal from the bulk crystal", "definition": "[one Sc atom's share of the bulk crystal] + H(Me₂amd) → ScF₂(Me₂amd) + HF", "eV": {"r²SCAN+rVV10": 3.66, "HSE06-D3(BJ)": 3.53, "rev-vdW-DF2": 3.2, "RPBE": 2.57, "ωB97M-V": 3.68}, "agreement": "The 4 methods with dispersion agree on the sign, and span 0.48 eV, or 13% of r²SCAN+rVV10's value. RPBE, without dispersion, has the same sign as r²SCAN+rVV10."}], "states": {"about": "All of these are r²SCAN+rVV10's, unless a key names another method. An atom's number is its place in the cell, and a bonded neighbour is any atom within about 1.3 times the sum of the covalent radii. A slab's gap and edges are those of the whole thin slab at its k-points, surface states and underside included, so they aren't the material's own. Where a molecule has no bound empty level, its LUMO is a state of its box. The dipole is the whole cell's, and is positive where its positive end is on top. Numbers differ from state to state. Positions are those of the reacting atom, its ligands and their bonded neighbours, or of the atoms around a vacancy, with the vacuum along +z.", "each": [{"state": "the starting surface", "formula": "Sc₃₀F₉₀", "bonded_neighbours_Å": {"Sc30": "F115 1.83, F93 2.07, F106 2.07, F110 2.07, F92 2.07, F90 2.15"}, "bonds_that_tie_it_to_the_surface_Å": {"Sc30": [2.07, 2.07, 2.07, 2.07, 2.15]}, "bader_charges_e": {"Sc30": 2.25}, "gap_eV": {"r²SCAN+rVV10": 5.96, "HSE06-D3(BJ)": 7.66}, "band_edges_from_the_vacuum_eV": {"r²SCAN+rVV10": {"highest_filled": -10.08, "lowest_empty": -4.12}, "HSE06-D3(BJ)": {"highest_filled": -11.18, "lowest_empty": -3.52}}, "dipole_e_Å": 0.01, "positions_Å": "Sc30 0.02 -0.01 16.37; F90 0.09 -0.13 14.22; F92 -1.93 0.63 16.08; F93 -0.62 -1.97 16.28; F106 1.97 -0.67 16.30; F110 0.68 1.93 16.11; F115 -0.08 0.12 18.19"}, {"state": "the surface with 1 Me₂amd on its Sc atom and 1 F fewer", "formula": "Sc₃₀C₄H₉N₂F₈₉", "other_starts_relaxed_by_dft_lie_higher_by_eV": [0.03, 0.37, 0.62], "bonded_neighbours_Å": {"Sc30": "F91 1.99, F109 2.06, F92 2.07, F105 2.09, F114 2.11, N120 2.11"}, "bonds_that_tie_it_to_the_surface_Å": {"Sc30": [1.99, 2.06, 2.07, 2.09, 2.11]}, "ligands'_bonds_to_metal_atoms_Å": ["Me₂amd: N120–Sc30 2.11, N124–Sc23 2.17"], "rise_from_its_starting_place_Å": -0.16, "bader_charges_e": {"Sc30": 2.23, "N120": -1.29, "N124": -1.31, "sum over the ligands": -0.53}, "gap_eV": {"r²SCAN+rVV10": 3.04, "HSE06-D3(BJ)": 4.23}, "band_edges_from_the_vacuum_eV": {"r²SCAN+rVV10": {"highest_filled": -6.0, "lowest_empty": -2.95}, "HSE06-D3(BJ)": {"highest_filled": -6.56, "lowest_empty": -2.33}}, "dipole_e_Å": 1.05, "positions_Å": "Sc23 -3.72 1.19 16.01; Sc30 -0.09 0.03 16.21; F91 -1.86 0.55 15.48; F92 -0.66 -1.95 16.36; F105 0.30 -0.25 14.18; F109 0.73 1.91 16.02; F114 1.89 -0.67 16.44; N120 -0.79 0.61 18.12; C121 0.42 0.79 18.92; C122 -1.98 0.77 18.73; C123 -1.98 0.92 20.23; N124 -3.11 0.78 18.05; C125 -4.37 0.78 18.79; H126 0.49 1.80 19.34; H127 0.50 0.07 19.74; H128 1.30 0.65 18.30; H129 -2.96 1.09 20.63; H130 -1.55 0.04 20.70; H131 -1.34 1.77 20.51; H132 -4.56 1.72 19.30; H133 -4.43 -0.05 19.50; H134 -5.20 0.63 18.09"}, {"state": "H(Me₂amd)", "formula": "C₄H₁₀N₂", "other_starts_relaxed_by_dft_lie_higher_by_eV": [0.05], "bonded_neighbours_Å": {"H1": "N2 1.00"}, "bader_charges_e": {"H1": 0.39, "N6": -1.24}}, {"state": "HF", "formula": "HF", "bonded_neighbours_Å": {"H1": "F2 0.92"}, "bader_charges_e": {"H1": 0.72, "F2": -0.72}}, {"state": "the surface without its Sc atom and 3 F", "formula": "Sc₂₉F₈₇", "other_starts_relaxed_by_dft_lie_higher_by_eV": [0.13, 0.51, 0.78], "bonded_neighbours_Å": {"F88": "Sc20 1.85", "F90": "Sc23 2.02, Sc24 2.17", "F111": "Sc27 1.95, Sc17 2.05", "Sc27": "F111 1.95, F102 2.03, F103 2.04, F97 2.08, F108 2.09, F96 2.12", "Sc21": "F63 1.96, F104 2.03, F92 2.07, F105 2.10, F107 2.10, F91 2.10", "Sc28": "F110 1.83, F106 2.11, F83 2.11, F103 2.11, F99 2.13, F104 2.16", "Sc24": "F72 1.96, F108 2.04, F98 2.06, F91 2.09, F97 2.09, F90 2.17", "Sc17": "F51 1.96, F81 2.00, F82 2.02, F80 2.03, F73 2.05, F111 2.05"}, "gap_eV": {"r²SCAN+rVV10": 5.52, "HSE06-D3(BJ)": 7.12}, "dipole_e_Å": 1.14, "positions_Å": "Sc17 3.83 -1.26 11.92; Sc21 11.31 -4.97 15.66; Sc24 7.96 -2.74 15.91; Sc27 4.99 -1.30 15.62; Sc28 2.59 -4.58 16.35; F88 0.06 -0.02 14.17; F90 8.70 -0.74 16.27; F111 3.99 -1.08 13.96"}, {"state": "ScF₂(Me₂amd)", "formula": "ScC₄H₉N₂F₂", "bonded_neighbours_Å": {"Sc1": "F3 1.86, F2 1.86, N8 2.13, N4 2.13, C6 2.52"}, "bader_charges_e": {"Sc1": 2.1, "F2": -0.74, "F3": -0.74, "N4": -1.34, "N8": -1.33}, "homo_lumo_gap_eV": {"r²SCAN+rVV10": 4.04, "HSE06-D3(BJ)": 4.97}, "positions_Å": "Sc1 10.37 9.88 8.49; F2 10.64 11.55 9.25; F3 11.70 9.32 7.32; N4 8.36 9.37 7.99; C5 7.23 9.58 7.12; C6 8.33 8.48 8.99; C7 7.14 7.64 9.32; N8 9.46 8.40 9.71; C9 9.56 7.49 10.82; H10 6.95 8.68 6.57; H11 6.35 9.93 7.66; H12 7.49 10.34 6.39; H13 6.82 7.83 10.34; H14 7.41 6.58 9.27; H15 6.31 7.82 8.64; H16 10.55 7.57 11.26; H17 8.83 7.70 11.61; H18 9.42 6.44 10.52"}, {"state": "ScF₃", "formula": "ScF₃", "bonded_neighbours_Å": {"Sc1": "F3 1.84, F4 1.84, F2 1.84"}, "bader_charges_e": {"Sc1": 2.16, "F4": -0.72}}]}, "notes_on_the_results": {"doubts": ["In the surface without its Sc atom and 3 F, 3 atoms that lay over 6 Å from the site have moved by over 0.9 Å, so its energy includes a wider rearrangement, and may depend on the cell.", "Against the bulk crystal the vacancy costs 0.81 eV in r²SCAN+rVV10 but 1.38 in HSE06-D3(BJ), so its form may be peculiar to the former."]}, "run_times": ["r²SCAN+rVV10 relaxation in our DFT code, with the learned potential PET-MAD choosing the steps, 15 runs (116 to 134 atoms): 50 to 296 s each on 16 vCPUs (AMD EPYC, Intel Xeon).", "r²SCAN+rVV10 single point in our DFT code, with a search for lower electronic states, 15 runs (116 to 134 atoms): 88 to 270 s each on 16 vCPUs (AMD EPYC, Intel Xeon, Intel Xeon 6975P-C).", "search for low forms with the learned potential PET-MAD and D3(BJ), 5 runs (116 to 134 atoms): 1,664 to 8,216 s each on 16 vCPUs (AMD EPYC, Intel Xeon).", "search for low forms with the learned potential PET-MAD and D3(BJ) (120 atoms): 2,358 s on 32 vCPUs (AMD EPYC).", "rev-vdW-DF2 single point in our DFT code, with a search for lower electronic states, 4 runs (116 to 134 atoms): 53 to 109 s each on 16 vCPUs (AMD EPYC, Intel Xeon 6975P-C).", "RPBE single point in our DFT code, with a search for lower electronic states, 4 runs (116 to 134 atoms): 38 to 118 s each on 16 vCPUs (AMD EPYC, Intel Xeon).", "HSE06-D3(BJ) single point in our DFT code, with a search for lower electronic states, 2 runs (120 to 134 atoms): 23 to 24 s each on one H100.", "ωB97M-V single point in our DFT code, with a search for lower electronic states, 2 runs (116 to 120 atoms): 48 to 54 s each on one H200.", "ωB97M-V single point in our DFT code, with a search for lower electronic states (134 atoms): 58 s on one H100.", "search for a molecule's low forms with the learned potential OrbMol-v2, 4 runs (2 to 18 atoms): 13 to 80 s each on 8 vCPUs (AMD EPYC, Intel Xeon).", "r²SCAN+rVV10 relaxation of a molecule in our DFT code, with the learned potential OrbMol-v2 choosing the steps, 5 runs (2 to 18 atoms): 12 to 135 s each on 16 vCPUs (AMD EPYC, Intel Xeon).", "r²SCAN+rVV10 single point of a molecule in our DFT code, with a search for lower electronic states, 4 runs (2 to 16 atoms): 32 to 47 s each on 8 vCPUs (AMD EPYC).", "rev-vdW-DF2 single point of a molecule in our DFT code, with a search for lower electronic states, 3 runs (2 to 16 atoms): 18 to 47 s each on 8 vCPUs (AMD EPYC).", "RPBE single point of a molecule in our DFT code, with a search for lower electronic states, 3 runs (2 to 16 atoms): 9 to 29 s each on 8 vCPUs (AMD EPYC).", "HSE06-D3(BJ) single point of a molecule in our DFT code, with a search for lower electronic states, 2 runs (16 to 18 atoms): 27 to 44 s each on 16 vCPUs (AMD EPYC).", "ωB97M-V single point of a molecule in our DFT code, with a search for lower electronic states, 2 runs (16 to 18 atoms): 129 to 147 s each on 16 vCPUs (AMD EPYC).", "HSE06-D3(BJ) single point of a molecule in our DFT code, with a search for lower electronic states, 2 runs (2 to 4 atoms): 19 to 24 s each on 8 vCPUs (AMD EPYC).", "ωB97M-V single point of a molecule in our DFT code, with a search for lower electronic states, 2 runs (2 to 4 atoms): 60 to 66 s each on 8 vCPUs (AMD EPYC).", "HSE06-D3(BJ) single point in our DFT code, with a search for lower electronic states (116 atoms): 19 s on one H200.", "r²SCAN+rVV10 single point of a molecule in our DFT code, with a search for lower electronic states (18 atoms): 139 s on 16 vCPUs (Intel Xeon).", "rev-vdW-DF2 single point of a molecule in our DFT code, with a search for lower electronic states (18 atoms): 64 s on 16 vCPUs (Intel Xeon).", "RPBE single point of a molecule in our DFT code, with a search for lower electronic states (18 atoms): 52 s on 16 vCPUs (Intel Xeon).", "HSE06-D3(BJ) single point in our DFT code, with a search for lower electronic states (116 atoms): 559 s on 16 vCPUs (Intel Xeon).", "ωB97M-V single point in our DFT code, with a search for lower electronic states (116 atoms): 2,511 s on 16 vCPUs (Intel Xeon).", "r²SCAN+rVV10 single point of the bulk crystal in our DFT code, with a search for lower electronic states (4 atoms): 5 s on 16 vCPUs (AMD EPYC).", "rev-vdW-DF2 single point of the bulk crystal in our DFT code, with a search for lower electronic states (4 atoms): 4 s on 16 vCPUs (AMD EPYC).", "RPBE single point of the bulk crystal in our DFT code, with a search for lower electronic states (4 atoms): 5 s on 16 vCPUs (AMD EPYC).", "HSE06-D3(BJ) single point of the bulk crystal in our DFT code, with a search for lower electronic states (4 atoms): 13 s on one H200.", "ωB97M-V single point of the bulk crystal in our DFT code, with a search for lower electronic states (4 atoms): 16 s on one H200."]}